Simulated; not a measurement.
{"formula": "Cs3Al2Sb3", "space_group": "P2_1/m", "property": "point defect", "of": {"defect": "Mg on Al's site"}, "method": {"name": "r²SCAN+rVV10 supercell at one k-point, searched from several starting structures in PBEsol, corrected for its size, and set against HSE06's band edges", "program": "VASP 6.6.1, with our DFT code for the band edges and the permittivity, and pydefect 0.10.1 for the correction", "known_error": "Twenty-four acceptors' levels were 0.26 eV from measured ones on average, and mostly too deep, and localised holes were up to 0.8 eV too deep; formation energies were 0.5 eV off for Schottky and Frenkel pairs, nearly all in halides, and a like calculation of neutral oxygen vacancies was 0.8 eV off."}, "notes": ["Charges from +1 to −1 were calculated, in a supercell of 48 atoms whose images lie 10.7 Å apart. There, at one mean-value k-point, away from Γ, VASP relaxed nine defect structures with PBEsol, and then, with r²SCAN+rVV10, the best at each charge that the defect held. A relaxation stops, often at its first step in the second functional, once it is predicted to gain under 4 meV more in the first or 8 meV in the second, and that gain is counted. One that runs out of steps may have up to 50 meV left. The size correction (after Kumagai and Oba) uses a static permittivity of 9.7 to 15.3 by axis.", "Only the nearest neighbours are listed, so longer bonds may be left out.", "The remaining notes are on the crystal's structure and ground state.", "Without spin–orbit coupling, a narrow gap in r²SCAN+rVV10 of a compound of Sb, Te, Hg or Tl can be too wide as well as too narrow."], "caution": "Some of these results are doubtful; see the notes after them.", "structure": {"cell": {"a": 8.562, "b": 6.374, "c": 11.609, "beta": 109.52}, "sites": [["Cs", "2e", 0.0352, 0.25, 0.1455], ["Cs", "2e", 0.3499, 0.25, 0.9416], ["Cs", "2e", 0.9632, 0.25, 0.5973], ["Al", "4f", 0.4886, 0.4992, 0.3476], ["Sb", "2e", 0.3171, 0.25, 0.4629], ["Sb", "2e", 0.6812, 0.25, 0.2682], ["Sb", "2e", 0.718, 0.25, 0.8219]], "relaxed_in": "r²SCAN+rVV10", "starting_structure": "a guess, made by putting other elements into another crystal's structure, and relaxing or resizing it with learned potentials"}, "values": {"host_band_gap_eV": 1.26, "stable_charges": [0, -1], "further_charges_may_be_stable": true, "transition_levels": [{"charges": "0/-1", "above_valence_band_eV": 0.25, "below_conduction_band_eV": 1.01}], "formation_energy_with_fermi_level_at_valence_band_top_eV": {"+1": 0.72, "0": 0.61, "-1": 0.86}, "formation_energy_with_fermi_level_in_mid_gap_eV": 0.23, "growth_for_these_energies": {"favours_the_defect": "most", "chemical_potentials_from_elements_at_0_K_eV": {"Mg": -1.03, "Al": -0.44}, "in_equilibrium_with": ["solid CsSb from the Materials Project", "solid CsMgSb (structure by analogy)"]}, "unpaired_electrons": {"0": 1, "-1": 0}, "capture_of_a_carrier": {"charge_before": 0, "captures": "electron", "zero_phonon_line_eV": 1.01, "relaxation_energy_eV": 0.26, "mean_phonon_energy_meV": 17, "huang_rhys_factor": 15.1, "classical_barrier_to_nonradiative_capture_eV": 0.54, "emission_peak_if_radiative_eV": 0.75, "emission_width_at_300_K_eV": 0.28}}, "ground_state": {"method": "r²SCAN+rVV10", "program": "our DFT code", "energy_above_hull_meV_per_atom": 0, "magnetic_order": "none"}, "notes_on_the_results": {"notes": ["Aligned by the mean electrostatic potential, HSE06's valence-band top lies 0.21 eV below r²SCAN+rVV10's, and its conduction-band bottom 0.07 eV above r²SCAN+rVV10's, whose gap is 0.98 eV with the supercell's settings. These values leave out spin–orbit coupling, which narrows the ground state's gap by 0.02 eV. Unless it is said below, a deep level stays put while those edges move, so its depth changes by that edge's shift.", "At the level (0/−1) the hole is localised on a pair of Sb that were 4.54 Å apart, though it is at the point of spreading. Its energy is taken from the orbital that it empties, in the distorted cell with that orbital filled, since r²SCAN would spread it out, and moves with the valence-band top from r²SCAN to HSE06. It isn't known whether the defect can turn positive, since no starting structure put a second hole into the first one's distortion.", "At a charge of −1, it has 4 Sb at 2.81 to 2.92 Å and 2 Al at 3.15 to 3.18 Å, where Al had 4 Sb at 2.67 to 2.79 Å and 2 Al at 3.19 Å. At a charge of 0 the defect has the localised hole. It is shared by two Sb, which close from 4.54 to 4.12 Å and hold 34% of its orbital each.", "At a charge of +1 it or the atoms near it can rearrange, but the best such structure that was found misses being stable by 0.10 eV where it comes nearest: it has 4 Sb at 2.72 to 2.77 Å and 3 Al at 2.96 to 3.13 Å, where Al had 4 Sb at 2.67 to 2.79 Å and 2 Al at 3.19 Å, and lies 0.7 Å off the site, and 2 Sb atoms have moved 0.7 to 0.8 Å off their sites, and two Sb have formed a bond of 3.07 Å.", "At a charge of 0 the defect can capture an electron from the conduction-band bottom, which frees 1.01 eV. The atoms then move, and give 0.26 eV to phonons, so the emission peaks at 0.75 eV. Of that relaxation, 0.06 eV is the correction for the cell's size, mostly for the ions' polarisation beyond it. The motion and its forces are only those within the cell. By the forces that set off that motion, the phonons' mean energy is 17 meV, and so the Huang–Rhys factor is 15. That makes the band 0.16 eV wide at half its height in the cold, and 0.28 eV at 300 K. The two states' parabolas cross 0.54 eV up, which is the classical barrier to capture without light. Any error in HSE06's gap passes into these energies. For the capture's relaxation, the trapped hole's structure was relaxed again, with a looser limit on the hole's spread, until its atoms came to rest. It then has 65% of its orbital on its two leading atoms, and is bound 0.01 eV more deeply. Its level and structure as given here, and the energy that is freed, are from before that last step. Stiff modes rule the phonons' mean energy, so the Huang–Rhys factor is a lower bound. In our tests in GaN, this method's emission peaks were 0.15 to 0.9 eV too low.", "With the Fermi level less than 0.39 eV below the conduction-band bottom its energy is below zero, so it would form until it had pushed the Fermi level back."]}, "run_times": {"this_property": ["Our DFT code, r²SCAN single point (16 atoms, 18 k-points): 5 s on 4 vCPUs (AMD EPYC).", "Our DFT code, r²SCAN single point (16 atoms, 72 k-points): 6 s on 16 vCPUs (AMD EPYC).", "Our DFT code, r²SCAN single point with band energies, 2 runs (16 atoms, 18 k-points): 6 s (bands at 27 k-points) and 8 s (bands at 56 k-points) on 16 vCPUs (AMD EPYC).", "Our DFT code, r²SCAN single point with band energies (16 atoms, 36 k-points, bands at 4 k-points): 10 s on 4 vCPUs (AMD EPYC).", "Our DFT code, HSE06 single point with band energies (16 atoms, 24 k-points, bands at 4 k-points): 1.8 min on 32 vCPUs (AMD EPYC).", "Our DFT code, r²SCAN DFPT Γ-point phonons, permittivity and Born charges with their ground state (16 atoms, 36 k-points, further k-points of its own for the field's response): 71 s on 16 vCPUs (AMD EPYC).", "pydefect, finite-size charge corrections, 12 runs: 1 to 3 s each on 4 vCPUs (AMD EPYC), summing to 24 s.", "Its runs, timed or not, include those on the perfect crystal, and any on an element, but not those behind its hull of competing phases."]}}